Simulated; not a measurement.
{"formula": "MgAl2O4", "space_group": "Cm", "property": "effective masses", "method": {"name": "r²SCAN without spin–orbit coupling or phonons, as the bare bands' conductivity masses, averaged over each edge's carriers at 300 K", "program": "The DFT code and BoltzTraP2 26.3.1", "known_error": "We have no test on bands as narrow as its holes', whose masses depend strongly on the functional, and whose real carriers often hop as small polarons, while in our tests the electrons' masses of 12 semiconductors were 8% off HSE06's."}, "notes": ["A carrier's mass is the harmonic mean over directions.", "The distance to the next band is the least at one k-point, among the states within 0.1 eV of the edge.", "Values are capped at 50 mₑ. A heavier mass is only rough, and the interpolation's noise can make it far too light.", "Coordinates of k are in the reciprocal axes of the conventional cell.", "The remaining notes are on the crystal's structure and ground state.", "The gap in r²SCAN is typically 20 to 30% too narrow, by our tests."], "values": {"electron_mass_mₑ": 0.44, "electron_masses_by_direction_mₑ": {"along a": 0.41, "along b": 0.41, "normal to the ab plane": 0.5}, "electron_density_of_states_mass_mₑ": 0.42, "effective_density_of_conduction_states_at_300_K_per_cm3": 6.9e+18, "conduction_bottom_at": "Γ", "distance_to_the_next_conduction_band_eV": 0.44, "hole_mass_mₑ": 5.8, "hole_masses_by_direction_mₑ": {"along a": 3.4, "along b": 4.5, "normal to the ab plane": "over 50"}, "hole_density_of_states_mass_mₑ": 5.9, "effective_density_of_valence_states_at_300_K_per_cm3": 3.6e+20, "valence_top_at": "near k = (0, 0.18, 0.5)", "distance_to_the_next_valence_band_eV": 0.01}, "structure": {"cell": {"a": 9.89, "b": 5.697, "c": 19, "beta": 100.12}, "sites": [["Mg", "2a", 0, 0, 0], ["Mg", "2a", 0.0294, 0, 0.5908], ["Mg", "2a", 0.2172, 0, 0.1574], ["Mg", "2a", 0.2772, 0, 0.3383], ["Mg", "2a", 0.3737, 0, 0.6228], ["Mg", "2a", 0.4706, 0, 0.9031], ["Mg", "2a", 0.6214, 0, 0.3713], ["Mg", "2a", 0.7809, 0, 0.8475], ["Al", "2a", 0.1256, 0, 0.8758], ["Al", "2a", 0.2474, 0, 0.7497], ["Al", "2a", 0.4938, 0, 0.499], ["Al", "2a", 0.5237, 0, 0.093], ["Al", "2a", 0.7183, 0, 0.6567], ["Al", "2a", 0.7457, 0, 0.2491], ["Al", "2a", 0.8717, 0, 0.1269], ["Al", "2a", 0.968, 0, 0.4097], ["Al", "4b", 0.2463, 0.2453, 0.999], ["Al", "4b", 0.2504, 0.2436, 0.499], ["Al", "4b", 0.4972, 0.249, 0.2489], ["Al", "4b", 0.5012, 0.2541, 0.75], ["O", "2a", 0.0404, 0, 0.1913], ["O", "2a", 0.0646, 0, 0.696], ["O", "2a", 0.1922, 0, 0.0539], ["O", "2a", 0.1968, 0, 0.5531], ["O", "2a", 0.2998, 0, 0.9404], ["O", "2a", 0.3126, 0, 0.443], ["O", "2a", 0.4326, 0, 0.797], ["O", "2a", 0.4448, 0, 0.3005], ["O", "2a", 0.56, 0, 0.6913], ["O", "2a", 0.5597, 0, 0.1885], ["O", "2a", 0.6845, 0, 0.557], ["O", "2a", 0.6903, 0, 0.0632], ["O", "2a", 0.805, 0, 0.4417], ["O", "2a", 0.8064, 0, 0.9516], ["O", "2a", 0.9349, 0, 0.3117], ["O", "2a", 0.9539, 0, 0.809], ["O", "4b", 0.0657, 0.2606, 0.4418], ["O", "4b", 0.0776, 0.2301, 0.9368], ["O", "4b", 0.1737, 0.2706, 0.3005], ["O", "4b", 0.1779, 0.222, 0.8082], ["O", "4b", 0.3152, 0.2449, 0.6912], ["O", "4b", 0.3208, 0.2816, 0.1922], ["O", "4b", 0.4244, 0.259, 0.0657], ["O", "4b", 0.4264, 0.23, 0.553]], "relaxed_in": "r²SCAN", "starting_structure": "a calculated one from the Materials Project"}, "ground_state": {"method": "r²SCAN", "program": "dft", "energy_above_hull_meV_per_atom": 25, "magnetic_order": "none"}, "notes_on_the_results": {"notes": ["Holes, whose edge lies at a point near k = (0, 0.18, 0.5): 3.35 mₑ along a, 4.53 along b and 7500 normal to the ab plane, with a harmonic mean of 5.78. Their density-of-states mass, with all bands and valleys, is 5.92 mₑ. At the edge's own wavevector, the next band lies 0.21 eV lower. Among the states within 0.1 eV of the edge, that vertical distance falls to about 0.01 eV.", "The remaining notes are on the crystal's structure and ground state.", "The crystal lies 25 meV per atom above another structure of this formula, a measured one (COD 9005807) in space group Fd-3m."]}, "run_times": {"this_property": ["r²SCAN single point with band energies, 7 runs (56 atoms, 16 k-points): from 6 s (bands at 1 k-point) to 6.5 min (bands at 320 k-points) on 16 vCPUs, summing to 18 min.", "BoltzTraP2, band interpolation and Boltzmann transport (56 atoms, 10 bands, 289 irreducible k-points): 19 s on 4 vCPUs (AMD EPYC).", "Together these used 4.7 vCPU-hours."]}}